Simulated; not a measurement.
{"material": "amorphous SiO₂/largely crystalline HfO₂ with an oxide layer of 75% Zr and 25% Ga", "family": "dipole layers between amorphous silica and largely crystalline hafnia", "design": {"dopant": "Ga", "codopant": "Zr", "share": 75}, "added_cations_1e14_per_cm2": {"Ga": 1.81, "Zr": 5.44}, "method": "Learned potentials made this structure. NEP89 quenched the two films, and PET-MAD relaxed them, and then, with every mass set to 25 u, melted the middle of the stack at 5000 K, held it at 3200 K for 4.5 ps, cooled it to 1400 K in 9 ps and then to 100 K, and relaxed it. r²SCAN at 500 eV (PAW, Γ point, dipole correction) then relaxed it for up to 12 steps, towards 0.12 eV/Å. Atoms tagged 0 stayed where the potentials put them, and those tagged 2 moved as one body. The undoped stacks' and crystalline oxides' values were calculated beforehand in the DFT code, with the same PAW files. A threshold shift is the vacuum step of a blank, which is the same stack with a layer of HfO₂, less this stack's.", "check_against_measurements": "This method missed its check: for six elements, differences between mean shifts were 0.32 V off, where 0.25 was allowed and predicting no change gives 0.44. That supports a large change's direction, and not its size. The other quantities are unchecked. No measured shift was compared for Ga. No measured shift was compared for Zr.", "limits": "There is no silicon channel, gate metal or fixed charge, and the layer was put at the interface by hand. The potentials have no explicit long-range electrostatics. PET-MAD's energies favour large dipoles more than r²SCAN's do, so it probably exaggerates differences between layers. The slab's free faces can set its gap. The melt's height is fixed by an assumed volume for each oxide, which the added thickness mostly repeats.", "note": "This is one small glass. Its step scatters from glass to glass by 0.6 to 1.2 V, depending on the layer, so only the mean of many is a prediction. A state's shares are as the DFT code divides it among the atoms, and another division would give other shares.", "zero_of_the_shifts": "The blank only adds HfO₂ to HfO₂, which should shift nothing, yet its vacuum step lies 0.26 ± 0.05 V from that of the stack with no layer, for an unknown cause. So the zero of these shifts is unsure by about that much, and those from the blank were mostly more negative than the measured ones. This layer's mean shift is negative from the blank and positive from the stack with no layer, so the calculation doesn't show which way it moves a threshold.", "threshold_shift_of_all_cells_V": {"mean": -0.152, "standard_error": 0.068, "cells": 128, "mean_from_the_stack_with_no_layer": 0.113}, "r2SCAN": {"vacuum_step_hafnia_less_silica_eV": -1.091, "slab_gap_eV": 4.027, "highest_filled_state_shares": {"Si": 0.0, "O": 0.95, "Hf": 0.05, "Ga": 0.0, "Zr": 0.0}, "lowest_empty_state_shares": {"Si": 0.03, "O": 0.35, "Hf": 0.01, "Ga": 0.04, "Zr": 0.58}, "threshold_shift_V": -0.302, "largest_force_left_eV_per_angstrom": 0.113, "dopants": {"Ga": {"effective_coordination_number": 3.87, "oxygen_bond_angstrom": 1.835, "share_of_its_oxygens_on_Si": 0.75, "share_of_its_oxygens_on_Hf": 0.25}, "Zr": {"effective_coordination_number": 4.6, "oxygen_bond_angstrom": 2.041, "share_of_its_oxygens_on_Si": 0.29, "share_of_its_oxygens_on_Hf": 0.62}}, "Si_O_Si_bridges": 41, "oxygens_on_one_Si": 14, "O_O_bonds": 0}, "structure_from_the_learned_potentials": {"cell_angstrom": [10.5, 10.5, 29.0], "elements": "Si O O O O O O O O O Si Si O Si O O O O O Si O O Si Si Si O O Si O O O O O Si Si Si Si O O O Si O Si O O Si O Si O O O O O O O Si Si O O Si O Si Si O O Si O O O O O Si Hf Hf O Hf Hf O O O Hf O Hf O O O O O O O O O O O Hf Hf O O O O O O O O O O O Hf O O O Hf O Hf Hf O Hf O O Hf O Hf Hf O O Hf O O Hf O O Hf Hf O Hf O O O Hf O Hf O O Hf O O Ga Ga Zr O O O Zr Zr O O O O O Zr O O Zr Zr O O O", "tags": "01001000000011111010000110011010001111010101011010101011001001100001111011121212221222222221112211222112122112121211121212221112211121211112122111111111111111111111111", "positions_angstrom": [[1.001, 0.464, 6.251], [0.708, 9.22, 10.018], [0.733, 9.462, 5.624], [10.414, 1.648, 5.91], [2.703, 8.717, 11.731], [9.079, 9.995, 8.588], [3.467, 5.588, 7.463], [7.79, 6.24, 5.263], [2.524, 7.428, 5.638], [0.857, 7.606, 7.576], [3.625, 1.691, 6.715], [9.263, 5.832, 5.846], [6.228, 3.137, 12.17], [4.069, 9.576, 11.675], [5.019, 4.906, 10.474], [7.249, 2.075, 14.862], [6.883, 6.042, 12.014], [1.061, 4.887, 7.813], [0.424, 9.986, 12.454], [0.24, 6.236, 8.206], [2.949, 3.075, 7.202], [9.174, 3.035, 7.943], [0.988, 7.881, 5.974], [6.451, 5.69, 10.489], [3.489, 4.797, 10.904], [4.939, 6.402, 5.315], [7.831, 2.153, 5.885], [6.503, 2.024, 11.06], [0.058, 6.242, 9.777], [4.55, 7.909, 7.395], [5.174, 1.918, 10.104], [6.599, 3.22, 7.943], [0.977, 0.293, 7.857], [2.572, 4.368, 8.076], [8.656, 2.73, 14.433], [0.066, 10.459, 9.171], [0.812, 5.946, 11.172], [7.542, 9.104, 10.476], [10.41, 6.859, 5.253], [5.464, 8.9, 12.214], [3.802, 6.824, 6.43], [7.86, 2.356, 10.191], [9.294, 2.764, 6.319], [7.616, 4.824, 9.7], [5.089, 1.95, 6.047], [6.956, 9.542, 11.93], [2.812, 3.96, 9.653], [7.906, 3.385, 8.92], [6.741, 0.642, 11.822], [3.947, 0.714, 7.948], [5.512, 4.319, 14.619], [9.305, 6.053, 7.47], [0.089, 1.282, 10.169], [6.349, 5.993, 7.425], [2.452, 6.043, 11.014], [2.864, 1.07, 13.735], [7.565, 9.588, 8.919], [6.233, 4.165, 5.488], [0.495, 7.326, 11.992], [6.339, 5.727, 5.818], [6.504, 0.295, 8.693], [4.969, 0.591, 9.18], [1.073, 8.814, 11.562], [2.498, 0.951, 5.803], [7.126, 8.416, 7.9], [6.422, 2.822, 6.356], [9.533, 4.225, 5.594], [0.414, 4.43, 11.659], [5.951, 7.038, 9.708], [3.922, 2.134, 14.427], [4.361, 9.929, 10.116], [5.906, 7.376, 8.13], [5.42, 7.84, 19.755], [9.187, 2.922, 17.553], [6.91, 9.338, 16.295], [8.793, 7.081, 23.318], [5.954, 2.798, 16.233], [1.79, 8.335, 21.734], [2.175, 0.056, 14.765], [1.793, 0.36, 21.928], [3.542, 9.747, 22.217], [5.292, 8.335, 21.736], [6.936, 0.016, 18.117], [0.045, 5.931, 23.741], [3.542, 3.124, 23.689], [8.792, 5.608, 21.932], [0.042, 8.371, 23.69], [5.291, 3.084, 21.732], [7.038, 3.123, 23.688], [7.042, 8.373, 23.693], [3.544, 0.684, 23.742], [0.139, 7.17, 19.618], [3.475, 9.607, 20.076], [0.214, 9.704, 20.136], [3.542, 4.496, 22.217], [0.042, 9.746, 22.22], [5.566, 6.581, 17.826], [9.292, 4.684, 18.478], [0.043, 3.122, 23.686], [7.041, 0.684, 23.747], [1.793, 3.086, 21.732], [7.144, 9.516, 20.032], [3.055, 1.729, 19.086], [3.543, 5.933, 23.744], [3.655, 4.349, 20.059], [8.791, 8.335, 21.736], [5.294, 0.359, 21.928], [1.944, 8.292, 19.549], [5.169, 1.012, 16.799], [5.291, 5.61, 21.929], [5.342, 9.124, 18.241], [7.042, 9.746, 22.222], [8.46, 4.224, 13.846], [1.794, 7.08, 23.316], [5.04, 2.954, 19.623], [7.372, 4.216, 16.773], [8.792, 8.39, 16.218], [8.791, 0.359, 21.933], [8.012, 9.3, 13.118], [5.293, 1.831, 23.316], [6.717, 4.18, 19.867], [8.792, 1.831, 23.317], [5.292, 7.081, 23.318], [7.041, 5.934, 23.742], [7.196, 6.926, 19.93], [7.301, 5.421, 18.394], [7.523, 1.865, 17.656], [0.043, 0.683, 23.743], [1.793, 1.832, 23.315], [10.421, 1.93, 18.732], [3.706, 9.034, 16.4], [3.373, 5.388, 18.241], [7.041, 4.496, 22.217], [3.394, 5.484, 16.153], [0.043, 4.496, 22.216], [2.08, 7.264, 17.805], [5.52, 1.026, 19.282], [3.552, 4.396, 12.533], [8.825, 8.288, 19.606], [1.795, 5.61, 21.926], [1.298, 0.937, 19.572], [3.538, 8.374, 23.687], [8.791, 3.085, 21.734], [3.91, 0.138, 18.106], [1.84, 10.024, 18.13], [9.718, 2.762, 15.672], [9.516, 10.239, 13.561], [4.829, 3.201, 13.273], [5.412, 8.009, 16.282], [7.726, 6.984, 15.24], [3.794, 0.391, 12.573], [8.802, 9.585, 18.018], [0.24, 2.389, 11.806], [3.526, 5.933, 14.356], [10.02, 9.66, 15.213], [3.61, 6.962, 19.722], [2.309, 7.483, 14.455], [0.114, 7.42, 16.247], [1.78, 1.981, 12.869], [7.037, 5.634, 13.97], [8.621, 7.054, 17.881], [1.545, 4.698, 18.088], [1.727, 8.803, 15.765], [0.233, 6.162, 17.863], [5.193, 6.983, 14.502], [9.368, 1.717, 13.259], [4.84, 3.785, 17.772]]}, "structure_after_r2SCAN": {"cell_angstrom": [10.5, 10.5, 29.0], "elements": "Si O O O O O O O O O Si Si O Si O O O O O Si O O Si Si Si O O Si O O O O O Si Si Si Si O O O Si O Si O O Si O Si O O O O O O O Si Si O O Si O Si Si O O Si O O O O O Si Hf Hf O Hf Hf O O O Hf O Hf O O O O O O O O O O O Hf Hf O O O O O O O O O O O Hf O O O Hf O Hf Hf O Hf O O Hf O Hf Hf O O Hf O O Hf O O Hf Hf O Hf O O O Hf O Hf O O Hf O O Ga Ga Zr O O O Zr Zr O O O O O Zr O O Zr Zr O O O", "tags": "01001000000011111010000110011010001111010101011010101011001001100001111011121212221222222221112211222112122112121211121212221112211121211112122111111111111111111111111", "positions_angstrom": [[1.001, 0.464, 6.251], [0.716, 9.194, 9.984], [0.733, 9.462, 5.624], [10.414, 1.648, 5.91], [2.716, 8.656, 11.67], [9.079, 9.995, 8.588], [3.467, 5.588, 7.463], [7.79, 6.24, 5.263], [2.524, 7.428, 5.638], [0.857, 7.606, 7.576], [3.625, 1.691, 6.715], [9.263, 5.832, 5.846], [6.208, 3.136, 12.109], [4.067, 9.536, 11.642], [4.982, 4.897, 10.414], [7.205, 1.94, 14.67], [6.847, 6.014, 11.967], [1.061, 4.887, 7.813], [0.472, 9.959, 12.422], [0.24, 6.236, 8.206], [2.949, 3.075, 7.202], [9.174, 3.035, 7.943], [0.988, 7.881, 5.974], [6.421, 5.673, 10.453], [3.461, 4.76, 10.85], [4.939, 6.402, 5.315], [7.831, 2.153, 5.885], [6.503, 1.998, 11.032], [0.042, 6.224, 9.772], [4.55, 7.909, 7.395], [5.156, 1.896, 10.1], [6.599, 3.22, 7.943], [0.977, 0.293, 7.857], [2.572, 4.368, 8.076], [8.6, 2.646, 14.304], [0.068, 10.444, 9.165], [0.798, 5.936, 11.163], [7.535, 9.091, 10.468], [10.41, 6.859, 5.253], [5.46, 8.886, 12.212], [3.802, 6.824, 6.43], [7.858, 2.338, 10.17], [9.294, 2.764, 6.319], [7.605, 4.821, 9.682], [5.089, 1.95, 6.047], [6.951, 9.524, 11.923], [2.768, 3.918, 9.633], [7.906, 3.385, 8.92], [6.734, 0.626, 11.809], [3.947, 0.714, 7.948], [5.427, 4.176, 14.498], [9.305, 6.053, 7.47], [0.096, 1.264, 10.158], [6.349, 5.993, 7.425], [2.444, 6.018, 10.999], [2.83, 0.989, 13.721], [7.565, 9.588, 8.919], [6.233, 4.165, 5.488], [0.475, 7.318, 11.958], [6.339, 5.727, 5.818], [6.504, 0.295, 8.693], [4.968, 0.571, 9.173], [1.089, 8.785, 11.524], [2.498, 0.951, 5.803], [7.126, 8.416, 7.9], [6.422, 2.822, 6.356], [9.533, 4.225, 5.594], [0.412, 4.434, 11.675], [5.926, 7.038, 9.702], [3.939, 2.033, 14.381], [4.383, 9.887, 10.09], [5.906, 7.376, 8.13], [5.26, 7.638, 19.457], [9.064, 2.761, 17.408], [6.813, 9.259, 16.042], [8.649, 6.861, 23.022], [5.826, 2.619, 15.996], [1.646, 8.115, 21.438], [2.145, -0.01, 14.746], [1.649, 0.14, 21.633], [3.398, 9.527, 21.922], [5.148, 8.115, 21.44], [6.81, -0.13, 17.878], [-0.098, 5.711, 23.446], [3.398, 2.904, 23.393], [8.649, 5.388, 21.636], [-0.102, 8.151, 23.395], [5.147, 2.864, 21.437], [6.894, 2.903, 23.392], [6.898, 8.153, 23.398], [3.4, 0.464, 23.446], [-0.009, 6.986, 19.317], [3.326, 9.406, 19.778], [0.08, 9.505, 19.848], [3.399, 4.276, 21.922], [-0.102, 9.526, 21.924], [5.404, 6.396, 17.55], [9.135, 4.539, 18.28], [-0.101, 2.903, 23.391], [6.898, 0.464, 23.451], [1.649, 2.866, 21.437], [7.01, 9.327, 19.765], [2.916, 1.531, 18.745], [3.399, 5.713, 23.449], [3.504, 4.128, 19.771], [8.648, 8.115, 21.44], [5.15, 0.14, 21.632], [1.789, 8.086, 19.255], [5.101, 0.804, 16.552], [5.147, 5.39, 21.633], [5.253, 8.937, 17.968], [6.898, 9.526, 21.926], [8.434, 4.138, 13.711], [1.65, 6.86, 23.02], [4.903, 2.746, 19.344], [7.27, 4.069, 16.505], [8.668, 8.294, 15.987], [8.648, 0.139, 21.637], [8.028, 9.262, 13.089], [5.149, 1.611, 23.02], [6.576, 3.985, 19.59], [8.648, 1.611, 23.022], [5.148, 6.861, 23.022], [6.897, 5.714, 23.446], [7.037, 6.738, 19.66], [7.138, 5.248, 18.125], [7.388, 1.734, 17.473], [-0.101, 0.464, 23.447], [1.65, 1.613, 23.02], [10.299, 1.746, 18.549], [3.618, 8.829, 16.165], [3.219, 5.168, 17.961], [6.897, 4.277, 21.922], [3.144, 5.182, 15.891], [-0.1, 4.276, 21.921], [1.901, 7.114, 17.476], [5.357, 0.818, 19.031], [3.476, 4.254, 12.421], [8.676, 8.092, 19.328], [1.651, 5.391, 21.63], [1.197, 0.731, 19.317], [3.394, 8.154, 23.392], [8.648, 2.865, 21.438], [3.788, -0.072, 17.798], [1.701, 9.81, 17.837], [9.653, 2.666, 15.548], [9.543, 10.211, 13.49], [4.757, 3.089, 13.149], [5.363, 7.862, 16.011], [7.461, 6.902, 15.111], [3.74, 0.355, 12.514], [8.687, 9.422, 17.772], [0.259, 2.384, 11.783], [3.312, 5.796, 14.149], [10.001, 9.59, 15.131], [3.442, 6.759, 19.412], [2.153, 7.361, 14.288], [-0.072, 7.23, 15.944], [1.762, 1.952, 12.886], [6.926, 5.467, 13.879], [8.464, 6.895, 17.603], [1.372, 4.531, 17.869], [1.588, 8.651, 15.648], [0.062, 5.979, 17.564], [5.003, 6.786, 14.302], [9.36, 1.66, 13.141], [4.73, 3.608, 17.508]]}, "run_times": ["melt and quench of 2 cells with the learned potential PET-MAD, 64 runs (167 atoms): 3,161 to 8,061 s each on 4 vCPUs (AMD EPYC).", "r²SCAN relaxation, 128 runs (167 atoms): 102 to 1,540 s each on 16 vCPUs (AMD EPYC, Intel Xeon).", "HSE06 single point, 4 runs (167 atoms): 429 to 644 s each on 16 vCPUs (AMD EPYC)."]}